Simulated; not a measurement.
{"formula": "Sr6FeIr2O12", "space_group": "C2/m", "property": "surface energy and work function", "of": {"face": "(1 1 0)", "terminations": ["Sr, with O at 0.31 Å and FeO at 0.59 Å beneath it as cut", "O, with Sr at 0.22 Å, O at 0.58 Å, IrO at 0.87 Å, O at 1.14 Å, Sr at 1.47 Å, O at 1.72 Å, Sr at 1.97 Å, O at 2.30 Å and IrO at 2.58 Å beneath it as cut"]}, "method": {"name": "r²SCAN on a slab", "program": "dft", "known_error": "In our r²SCAN tests on four faces of Fe and Ni, work functions were 0.25 to 1.0 eV too low, and Fe's mean surface energy matched measurement; other magnets' are untested."}, "notes": ["The slab was started in the crystal's magnetic order, and no other was tried at the face.", "The surface stress is rough: in our test on one face of a metal, it went from 0.8 to 1.9 N/m with the mesh and the thickness.", "The moments are sizes, for each element's outermost atoms, however deep those lie. Each is within a sphere whose radius is about 0.4 of its atom's shortest bond, so a change in that bond at the face changes the value by that alone.", "The cut breaks 25.1 Sr–O (2.65 to 2.86 Å), 3.6 Fe–O (1.98 Å) and 1.8 Ir–O (1.95 Å) bonds per nm², for the two new faces together.", "The slab's two sides differ, so its energy and stress are their means, and any pair of numbers is in the order of the terminations.", "The slab's atoms weren't shaken in DFT, so any distortion that orders the orbitals at the face may have been missed. In our tests with a U on six faces whose ions have a choice of orbitals, shaking lowered two surface energies, by 12 and 23%.", "The slab is bare and stoichiometric. A learned potential (PET-OMat) chose its cut and starting positions, from which r²SCAN relaxed it, with its middle held. A reconstruction may have been missed, and no other thickness was tried.", "The values leave out spin–orbit coupling.", "The remaining notes are on the crystal's structure and ground state.", "Without a U, r²SCAN can turn an insulating oxide or halide with moments into a metal.", "The magnetic orders were compared without spin–orbit coupling, which is strong on Ir, and can change which is lowest.", "r²SCAN can give a metal moments that are too large, or that the real one lacks, and can choose the wrong order."], "caution": "Some of these results are doubtful; see the notes after them.", "structure": {"cell": {"a": 16.596, "b": 5.525, "c": 6.891, "beta": 113.66}, "sites": [["Sr", "4i", 0.114, 0, 0.7078], ["Sr", "4i", 0.211, 0, 0.2919], ["Sr", "4i", 0.452, 0, 0.7115], ["Fe", "2a", 0, 0, 0], ["Ir", "4i", 0.3329, 0, 1], ["O", "4e", 0.25, 0.25, 0], ["O", "4i", 0.0538, 0, 0.3227], ["O", "4i", 0.281, 0, 0.6769], ["O", "4i", 0.3886, 0, 0.322], ["O", "8j", 0.0844, 0.2529, 0.0006]], "relaxed_in": "r²SCAN", "starting_structure": "a guess, made by putting other elements into another crystal's structure, and relaxing or resizing it with learned potentials", "slab": {"atoms": 42, "thickness_A": 10.4, "surface_cell": {"a": 6.89, "b": 8.75, "gamma": 112.4}}}, "values": {"mean_surface_energy_J_per_m2": 1.06, "work_function_eV": [3.07, 3.94], "mean_tensile_surface_stress_averaged_over_directions_N_per_m": 1.8, "outer_atoms_move_out_from_slab_middle_A": [{"Sr": -0.22}, {"O": 0.87}], "moment_within_spheres_of_topmost_atoms_μB": [{"Fe": 3.52, "Ir": 0.64}, {"Fe": 3.74, "Ir": 0.12}], "their_moment_within_spheres_in_the_crystal_μB": [{"Fe": 3.8, "Ir": 0.73}, {"Fe": 3.8, "Ir": 0.73}]}, "ground_state": {"method": "r²SCAN", "program": "dft", "energy_above_hull_meV_per_atom": 0, "magnetic_order": "ferromagnetic", "kind_of_order_is_decided_in_this_method": false}, "notes_on_the_results": {"notes": ["Relaxing moves O atoms by up to 1.4 Å, so the values are of a face that has rearranged, and may no longer end as it was cut.", "The slab has a gap of 0.15 eV, at whose middle the Fermi level is taken.", "In r²SCAN+U (U = 2.5 eV on Fe) the crystal is a metal. Here it's relaxed and cut without the U, which our slabs keep only for closed shells, or for magnets with a clear gap. The slab's d or f electrons may still have settled in other orbitals than the crystal's, which isn't checked directly.", "Another cut of this face gives 1.08 J/m², as the mean of its two sides.", "The remaining notes are on the crystal's structure and ground state.", "The magnetic order is undecided, since the lowest states are too close to rank with confidence.", "The ground state's Fermi level lies about 0.6 eV below a gap of about 0.5 eV, with 3 holes between them for every 21 atoms.", "Spin–orbit coupling takes the ground state's density of states at the Fermi level from 0.07 to 0.20 per eV per atom."]}, "run_times": {"this_property": ["The learned potential PET-OMat, first guess at the structure, which DFT may not use (21 atoms): 14 s on 4 vCPUs (AMD EPYC).", "The learned potential PET-OMat, screening and relaxations of candidate slabs, 4 runs: from 1.8 min (at most 161 atoms, 1 face) to 7.8 min (at most 96 atoms, 16 faces) on 16 vCPUs, summing to 16 min.", "r²SCAN relaxation in a fixed cell, 4 runs (spin-polarised, cell with vacuum): from 4.8 min (84 atoms, 21 k-points, 7 steps) to 17 min (42 atoms, 30 k-points, 10 steps) on 16 vCPUs (Intel Xeon), summing to 45 min.", "r²SCAN single point, 8 runs (spin-polarised): from 2.9 min (21 atoms, 728 k-points) to 16 min (84 atoms, 35 k-points, cell with vacuum) on 16 vCPUs, summing to 62 min.", "r²SCAN single point with band energies (42 atoms, 56 k-points, bands at 20 k-points, spin-polarised, cell with vacuum): 12 min on 16 vCPUs (Intel Xeon).", "Together these used 36 vCPU-hours.", "These runs were for 4 cuts of its faces together."]}}